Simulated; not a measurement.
{"molecule": "SiH2(NsBu2)", "what": "The cross section and rate for the ionisation of (di-sec-butylamido)dihydridosilicon by electrons, with its polarisability, in the gas", "formula": "C8H20NSi", "ligands": {"NsBu2": "di-sec-butylamido"}, "about": "Each species is calculated as one molecule in vacuum, in its lowest form found. Molecules are chosen to fill series, and some have never been made.", "series": ["The ions of SiH2X, in the gas", "The ions of SiHₙ(NsBu2), in the gas"], "method": {"structure": "The lowest form found of the neutral, a doublet, from starts that the learned potential OrbMol-v2 proposed. It was relaxed in ωB97X-D3(BJ), in PySCF.", "cross_section": "The binary-encounter-Bethe (BEB) model of Kim and Rudd (Phys. Rev. A 50, 3954), a formula with no fitted constant, on the binding and kinetic energies of Hartree–Fock orbitals from PySCF 2.15.1. Those are in def2-TZVP. The level with the largest share (97%) of the orbital that ωB97X-D3(BJ)'s ion lacks is moved to ωB97M-V's vertical ionisation energy, as is any that lies above that, and the others keep Hartree–Fock's energies, which are often too deep. The rates depend strongly on those levels, so they're rougher than the peak. It's the total over all the ions that a collision gives, but leaves out excitation followed by autoionisation. Orbitals of like energies are listed together. Atoms beyond Ne have that basis uncontracted, and SBKJC core potentials, after Huo and Kim (Chem. Phys. Lett. 319, 576). Ionisation from those cores is left out.", "on_G₀W₀'s_levels": "The same sum, on ωB97X-D3(BJ)'s orbitals in that basis, with their binding energies from PySCF's G₀W₀ (density-fitted, by analytic continuation), and with no level moved. Each estimates a band of the photoelectron spectrum, without spin–orbit coupling, though beyond about 20 eV a real band often breaks up into satellites. Levels that DFT puts deeper than 40 eV only keep DFT's energies, and are marked so. A level's make-up is Löwdin's, in the free atoms' orbitals. Each spin has levels of its own, which only roughly stand for the ion's multiplets.", "dipole_and_polarisability": "ωB97M-V without its VV10 term, in PySCF, with all electrons in x2c-TZVPPall and diffuse functions. The polarisability is the electronic part alone, from the dipole in small static fields."}, "checks_against_measurements": ["On 13 measured peak cross sections of main-group molecules (etchants, CO2 and halides of Si, Ga, Ge and Sn), BEB on Hartree–Fock's levels is off by a mean of 1.54 Å² (20.6%), and it misses the limits that were set beforehand (20% in values, 50% in their differences, and 85% of those with the right sign). Its mean signed error is -9.8%, and its largest is 3.71 Å². Its differences between related molecules are 38% off, and 10 of the 11 that are clearly not zero have the right sign. On those 13, BEB on G₀W₀'s levels is off by 22.7%, and misses the limits too. On 7 more (alcohols, oxides of nitrogen and C2H2), which are too few to judge, the two are off by 12.5% and 20.6%, or 16.1% and 19.5% with a rough value for SiMe4.", "The rates, and the cross sections away from the peak, aren't checked.", "On 240 measured photoelectron bands up to 20 eV, of 50 small closed-shell molecules with no metal (matched in order), G₀W₀ is off by a mean of 0.24 eV (1.6%) and at most 1.0 eV, which passes the limit of 3% that was set beforehand. On 58 measured first bands of closed shells, many with heavy atoms, G₀W₀ is off by a mean of 0.15 eV (1.3%) and at most 0.5 eV, which passes the limit of 3% that was set beforehand. Radicals' aren't checked.", "On 16 measured polarisabilities (of hydrides, halides, three metallocenes and OsO4), ωB97M-V is off by a mean of 0.31 Å³ (3.6%), which passes the limit of 6% that was set beforehand, as do its trends. It had no case like this one, so this counts as unchecked."], "vertical_ionisation_energy_eV": {"ωB97M-V": 6.65, "PBE0-D3(BJ)": 6.71, "r²SCAN-D4": 6.66, "B2GP-PLYP-D3(BJ)": 6.57}, "Hartree–Fock_orbitals_[binding_eV,kinetic_eV,electrons]": [[7.9, 25.6, 1, "moved to the ionisation energy"], [9.5, 41.6, 1], [10.7, 35.2, 1], [11.9, 31.4, 2], [12.5, 33.6, 4], [12.6, 23.7, 1], [12.9, 22.7, 1], [13.1, 30.5, 3], [13.4, 32.8, 3], [13.7, 28.7, 2], [14.2, 29.7, 4], [14.7, 28.5, 3], [15.0, 29.9, 1], [15.2, 26.6, 2], [15.8, 27.1, 4], [16.4, 25.3, 2], [16.7, 26.5, 4], [17.6, 24.8, 2], [18.7, 25.9, 2], [20.8, 31.4, 2], [21.8, 32.9, 2], [23.3, 35.5, 2], [23.8, 35.2, 2], [26.5, 36.3, 4], [28.0, 37.5, 2], [29.3, 35.6, 2], [32.9, 43.4, 2], [305.5, 435.9, 16], [422.7, 601.8, 2]], "BEB_cross_section_Å²": {"8 eV": 0.277, "10 eV": 0.696, "12 eV": 1.22, "15 eV": 3.29, "20 eV": 9.09, "30 eV": 17.9, "50 eV": 25.2, "70 eV": 26.8, "100 eV": 26.0, "200 eV": 20.5, "500 eV": 11.9, "1000 eV": 7.19}, "its_peak": {"eV": 74, "Å²": 26.8}, "BEB_rate_coefficient_for_Maxwellian_electrons_m³_per_s": {"kT = 2 eV": {"value": 9.7e-16, "with_the_methods'_highest_and_lowest_ionisation_energies": [9.4e-16, 1e-15]}, "kT = 3 eV": {"value": 5.9e-15, "with_the_methods'_highest_and_lowest_ionisation_energies": [5.8e-15, 6e-15]}, "kT = 5 eV": {"value": 3.5e-14, "with_the_methods'_highest_and_lowest_ionisation_energies": [3.4e-14, 3.5e-14]}, "kT = 10 eV": {"value": 1.8e-13, "with_the_methods'_highest_and_lowest_ionisation_energies": [1.8e-13, 1.8e-13]}}, "on_G₀W₀'s_levels": {"G₀W₀_levels_[binding_eV,kinetic_eV,electrons,make-up]": [[7.0, 26.0, 1, "47% Si 3p, 25% N 2p"], [8.6, 40.6, 1, "58% N 2p"], [9.6, 36.3, 1, "42% N 2p, 25% Si 3p"], [11.1, 31.4, 1, "42% H 1s, 38% C 2p"], [11.2, 32.5, 1, "41% C 2p, 40% H 1s"], [11.8, 34.3, 4, "60% C 2p, 33% H 1s"], [11.9, 22.0, 1, "50% H 1s, 25% Si 3p"], [12.1, 24.3, 1, "49% H 1s, 29% C 2p"], [12.3, 27.5, 1, "44% H 1s, 35% C 2p"], [12.3, 33.0, 3, "57% C 2p, 32% H 1s"], [12.6, 33.4, 2, "62% C 2p, 28% H 1s"], [12.9, 29.4, 2, "52% C 2p, 36% H 1s"], [13.3, 30.4, 4, "59% C 2p, 33% H 1s"], [13.8, 29.6, 4, "57% C 2p, 30% H 1s"], [14.3, 27.2, 2, "60% C 2p, 34% H 1s"], [14.8, 27.9, 4, "67% C 2p, 27% H 1s"], [15.2, 26.7, 3, "57% C 2p, 25% H 1s"], [15.5, 26.6, 3, "62% C 2p, 24% H 1s"], [16.2, 25.3, 2, "48% C 2p, 24% H 1s"], [17.1, 27.6, 2, "44% C 2p, 25% H 1s"], [18.7, 31.3, 2, "26% C 2p, 25% H 1s"], [19.5, 33.2, 2, "30% C 2p, 30% H 1s"], [20.7, 36.3, 2, "39% C 2s, 31% H 1s"], [21.2, 35.9, 2, "38% C 2s, 30% H 1s"], [23.2, 37.2, 4, "50% C 2s, 27% H 1s"], [24.3, 38.3, 2, "50% C 2s, 22% H 1s"], [25.3, 36.5, 2, "62% C 2s, 20% H 1s"], [27.8, 43.9, 2, "37% N 2s, 32% C 2s"], [279.6, 435.5, 16, "99% C 1s", "DFT's"], [391.8, 601.3, 2, "100% N 1s", "DFT's"]], "BEB_cross_section_Å²": {"8 eV": 0.17, "10 eV": 0.657, "12 eV": 1.38, "15 eV": 4.44, "20 eV": 11.3, "30 eV": 21.2, "50 eV": 28.8, "70 eV": 30.2, "100 eV": 29.0, "200 eV": 22.6, "500 eV": 13.1, "1000 eV": 7.86}, "its_peak": {"eV": 70, "Å²": 30.2}, "BEB_rate_coefficient_for_Maxwellian_electrons_m³_per_s": {"kT = 2 eV": 1e-15, "kT = 3 eV": 6.9e-15, "kT = 5 eV": 4.2e-14, "kT = 10 eV": 2.1e-13}, "agreement": "Its first level, at 7.03 eV, is 6% above ωB97M-V's vertical ionisation energy. Its peak is 13% above that on Hartree–Fock's levels, and its rate at kT = 3 eV is 18% above theirs."}, "in_ωB97M-V": {"dipole_moment_D": 1.85, "mean_polarisability_Å³": 21.0}, "atoms_in_ωB97X-D3(BJ)_Å": "Si 0.000 0.000 0.000; H -0.237 1.390 0.498; H -0.904 -0.953 0.719; C 1.656 -2.202 2.875; C 2.594 -2.334 1.678; C 1.954 -1.889 0.354; C 2.798 -2.287 -0.860; N 1.619 -0.457 0.364; C 2.736 0.499 0.385; C 2.767 1.352 -0.887; C 2.709 1.343 1.670; C 3.925 2.250 1.850; H 1.298 -1.168 2.988; H 0.769 -2.845 2.753; H 2.157 -2.495 3.811; H 3.517 -1.753 1.849; H 2.916 -3.384 1.570; H 0.991 -2.423 0.269; H 2.304 -1.972 -1.792; H 2.935 -3.380 -0.893; H 3.800 -1.831 -0.831; H 3.667 -0.090 0.408; H 3.664 1.989 -0.924; H 1.884 2.010 -0.940; H 2.765 0.708 -1.779; H 2.637 0.650 2.523; H 1.783 1.942 1.683; H 4.865 1.675 1.784; H 3.905 2.742 2.835; H 3.966 3.044 1.088", "run_times": ["ωB97X-D3(BJ) relaxations of a neutral species, with its vibrations, and its single points in four functionals and with spin–orbit coupling, and its ions at that structure, its Hartree–Fock orbitals and its dipole in small fields, in PySCF (30 atoms): 3,489 s on 16 vCPUs (AMD EPYC).", "ωB97X-D3(BJ) single points of a neutral and its cation, with the neutral's Hartree–Fock orbitals and G0W0 levels, in PySCF (30 atoms): 313 s on 16 vCPUs (AMD EPYC)."]}